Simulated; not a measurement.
{"formula": "ZrGeO4", "space_group": "I4_1/a", "property": "core-level binding energy in X-ray photoemission", "of": {"line": "Zr 3d5/2"}, "method": {"name": "HSE06 without the valence electrons' spin–orbit coupling, with a core electron taken out of one atom in a supercell of 96 atoms, and the valence electrons relaxed (ΔSCF)", "program": "dft", "known_error": "In our tests without moments, this calculation in HSE06 put 15 measured lines of elements past Ti too low by 0.4 to 2.8 eV, so only differences between one element's crystals should be set against measurements."}, "notes": ["The hole leaves the supercell charged. The DFT code adds 0.45 eV for its periodic images, with the electrons' permittivity of 4.4 to 4.6 that it gives in r²SCAN.", "Counted from the valence band's top, an energy tells as much of that top as of the atom's charge, and a spectrum that is counted from the Fermi level would lie higher.", "The energies are the calculation's own, with no measured line to set their scale. In the supercell, the DFT code's search for a lower state of the electrons was off. Satellites, vibrations and surfaces are left out.", "The remaining notes are on the crystal's structure and ground state.", "The gap in r²SCAN is typically 20 to 30% too narrow, by our tests."], "structure": {"origin_choice": 2, "cell": {"a": 4.872, "c": 10.595}, "sites": [["Zr", "4a", 0, 0.25, 0.125], ["Ge", "4b", 0, 0.25, 0.625], ["O", "16f", 0.172, 0.0166, 0.2935]], "relaxed_in": "r²SCAN", "starting_structure": "a measured one from the Crystallography Open Database"}, "values": {"binding_energy_from_the_valence_band_top_eV": 178.36, "counted_from": "the valence band's top"}, "ground_state": {"method": "r²SCAN", "program": "dft", "energy_above_hull_meV_per_atom": 0, "magnetic_order": "none"}, "notes_on_the_results": {"notes": ["The same calculation in plain r²SCAN gives 180.27 eV. Part of that difference is the core's own, and alike in all of the element's crystals."]}, "run_times": {"this_property": ["HSE06 single point (12 atoms, 72 k-points): 21 s on 16 vCPUs (Intel Xeon).", "r²SCAN DFPT permittivity and Born charges with their ground state (12 atoms, 75 k-points, 75-point k-mesh for the density and further k-points of its own for the field's response): 5 s on 16 vCPUs (AMD EPYC).", "pydefect, image-charge correction: 2 s on 4 vCPUs (AMD EPYC).", "HSE06 ΔSCF core-level binding energy from a ground state and a spin-polarised core-hole run (96 atoms, 9 k-points): 15 min on 32 vCPUs (AMD EPYC).", "r²SCAN single point (12 atoms, 72 k-points): 6 s on 4 vCPUs (AMD EPYC).", "r²SCAN ΔSCF core-level binding energy from a ground state and a spin-polarised core-hole run (96 atoms, 9 k-points): 72 s on 16 vCPUs (AMD EPYC).", "Together these used 8.7 vCPU-hours."]}}